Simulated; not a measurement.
{"formula": "Mg2Au3Al", "space_group": "Cmmm", "property": "Mössbauer parameters", "of": {"nucleus": "197Au"}, "method": {"name": "r²SCAN", "program": "dft", "known_error": "Those of linear gold(I) were 11 to 38% too small, and those of square-planar gold(III) up to 1.9 mm/s off, most of all where the measured one is near zero."}, "notes": ["Spin–orbit coupling is left out, which can move the gradients at and beside Au. In our tests it moved some heavy elements' by next to nothing, and Bi's in Bi₂Se₃ by over half.", "Where the asymmetry is near 1, the signs and Vzz's axis say little.", "The line was fitted to shifts from −1.47 to +2.45 mm/s, so one outside that range may be further off."], "caution": "Some of these results are doubtful; see the notes after them.", "structure": {"cell": {"a": 4.556, "b": 13.851, "c": 3.234}, "sites": [["Mg", "4i", 0, 0.3277, 0], ["Au", "2c", 0.5, 0, 0.5], ["Au", "4j", 0, 0.1536, 0.5], ["Al", "2a", 0, 0, 0]], "relaxed_in": "r²SCAN", "starting_structure": "a calculated one from the Alexandria database"}, "values": {"sites": {"Au1": {"isomer_shift_mm_per_s": null, "quadrupole_splitting_mm_per_s": 0.59, "Vzz_1e21_V_per_m2": 5.0, "asymmetry": 0.83, "Vzz_axis": "along c"}, "Au2": {"isomer_shift_mm_per_s": null, "quadrupole_splitting_mm_per_s": 0.25, "Vzz_1e21_V_per_m2": 2.29, "asymmetry": 0.42, "Vzz_axis": "along a"}}}, "ground_state": {"method": "r²SCAN", "program": "dft", "energy_above_hull_meV_per_atom": 26, "magnetic_order": "none"}, "notes_on_the_results": {"notes": ["The parameters are for atoms at rest. Velocities are for the γ ray of 77.3 keV. The splitting has the sign of eQVzz, for the ground level's tabulated quadrupole moment Q of +547 mb (Stone, IAEA, INDC(NDS)-0833, 2021). A site's number counts its element's sites in the structure's order.", "At Au1 the isomer shift comes out as +3.17 mm/s.", "At Au2 the isomer shift comes out as +4.36 mm/s.", "At Au2, a coarser mesh of k-points changes the quadrupole splitting by 0.02 mm/s.", "By Löwdin's projections in the DFT code, Au1's d orbitals hold 9.71 electrons, and dxy + dx²−y² − (dxz + dyz)/2 − dz² is 0.00, with z along the axis of Vzz; Au2's d orbitals hold 9.76 electrons, and dxy + dx²−y² − (dxz + dyz)/2 − dz² is −0.04, with z along the axis of Vzz. These counts move charge from anions to cations, so they compare only between sites with like neighbours, and to about 0.03 electron. A positive imbalance makes Vzz more positive, but uneven p orbitals, which aren't counted, often outweigh it.", "The isomer shift is against a source in Pt, from the density at the nucleus by a straight line that is fitted to the measured shifts of 12 sites. It misses those by nearly a fifth of their range, so the shift isn't given as a value."]}, "run_times": {"this_property": ["r²SCAN single point with electric field gradients (6 atoms, 3,900 k-points): 2.8 min on 4 vCPUs (Intel Xeon).", "r²SCAN single point with electric field gradients on a coarser k-mesh as a check (6 atoms, 1,800 k-points): 41 s on 4 vCPUs (Intel Xeon).", "r²SCAN single point (6 atoms, 864 k-points): 16 s on 4 vCPUs (AMD EPYC).", "Together these used 15 vCPU-minutes."]}}